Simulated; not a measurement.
{"formula": "MnNi4Zn5", "space_group": "P4/mmm", "property": "magnetic moments under pressure", "method": {"name": "r²SCAN, from cells of slightly less and more volume with the shape and atoms relaxed, at 0 K", "program": "dft", "known_error": "In our tests of r²SCAN on three strongly magnetic metals, the net moment's fall with pressure was within 12% of the measured one in two of them, but three times too small in YFe₂, and in 29 crystals whose d ln m/d ln V was 1 or more, another meta-GGA found no magnetic order in half, and typically differed by a factor of two in the rest."}, "notes": ["The remaining notes are on the crystal's structure and ground state.", "r²SCAN can give a metal moments that are too large, or that the real one lacks, and can choose the wrong order."], "caution": "The crystal's structure or ground state is in some doubt; see the notes after the results.", "structure": {"cell": {"a": 2.724, "c": 16.304}, "sites": [["Mn", "1a", 0, 0, 0], ["Ni", "2g", 0, 0, 0.2131], ["Ni", "2g", 0, 0, 0.4044], ["Zn", "1d", 0.5, 0.5, 0.5], ["Zn", "2h", 0.5, 0.5, 0.1168], ["Zn", "2h", 0.5, 0.5, 0.3086]], "relaxed_in": "r²SCAN", "starting_structure": "a calculated one from the Alexandria database"}, "values": {"log_moment_slope_with_log_volume": 1.36, "hydrostatic_bulk_modulus_GPa": 140}, "ground_state": {"method": "r²SCAN", "program": "dft", "energy_above_hull_meV_per_atom": 32, "magnetic_order": "antiferromagnetic", "kind_of_order_is_decided_in_this_method": false}, "notes_on_the_results": {"notes": ["With 2% less and more volume (steps of 0.02 in ln V), and the shape and atoms relaxed, in the same magnetic order, the pressure changes by +2.88 and −2.73 GPa, which is a bulk modulus of 140 GPa. Each 1% of volume changes a by 0.35% and c by 0.30%.", "The integral of the spin density's size, which is 0.45 μB per atom, changes by −3.26% when squeezed and by +2.19% when stretched, so d ln m/d ln V is 1.36.", "The remaining notes are on the crystal's structure and ground state.", "The crystal's relaxation moved far from the starting structure.", "The magnetic order is undecided, since the lowest states are too close to rank with confidence."]}, "run_times": {"this_property": ["r²SCAN relaxation in a fixed cell, 7 runs (20 atoms, 338 k-points, spin-polarised): from 14 s (1 step) to 55 s (3 steps) on 16 vCPUs, summing to 4.2 min."]}}